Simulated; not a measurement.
{"formula": "Fe4O5", "space_group": "Cmcm", "property": "the elastic constants, and the bulk, shear and Young's moduli", "method": {"name": "small strains, starting from the crystal as relaxed in r²SCAN+D3", "program": "our DFT code", "run_in": "r²SCAN+D3", "as_run": ["Our DFT code strained the relaxed crystal, in r²SCAN+D3."], "in_general": "The cell is strained slightly along each independent direction, its atoms are relaxed, and the elastic constants are read from the stresses, in the ground state's own method and magnetic order. The moduli are Hill's means for a dense polycrystal at 0 K. They say how a perfect crystal gives at first, and nothing of when it yields or breaks. Our DFT code, VASP or ABINIT gives the forces and stresses, and our own scripts fit the constants to them. Outside our DFT code they also relax the atoms, and they correct VASP's stress for its cutoff.", "caveats": ["The ground state's runs didn't search the filling of the open d or f shell, so a state of lower energy, perhaps with a gap, may have been missed."]}, "notes": ["Our DFT code strained the relaxed crystal, in r²SCAN+D3."], "structure": {"cell": {"a": 2.83, "b": 9.837, "c": 12.533}, "sites": [["Fe", "4a", 0, 0, 0], ["Fe", "4c", 0, 0.5043, 0.25], ["Fe", "8f", 0, 0.2582, 0.6196], ["O", "4c", 0, 0.8468, 0.25], ["O", "8f", 0, 0.0908, 0.1439], ["O", "8f", 0, 0.3594, 0.0437]], "relaxed_in": "r²SCAN+D3", "starting_structure": "a measured one from the Crystallography Open Database"}, "values": {"bulk_modulus_in_GPa": 208, "shear_modulus_in_GPa": 79, "Young's_modulus_in_GPa": 210}, "notes_on_the_results": {"notes": ["Elastic constants in GPa (atoms relaxed under strains of about 2%, x along a and y in the plane of a and b, averaged over magnetic domains): C₁₁ = 349, C₁₂ = 153, C₁₃ = 132, C₂₂ = 355, C₂₃ = 156, C₃₃ = 294, C₄₄ = 75.3, C₅₅ = 53.5, C₆₆ = 88.9.", "A polycrystal, by Hill's mean: bulk modulus 208 GPa, shear modulus 78.8 GPa, Young's modulus 210 GPa, Poisson's ratio 0.33."]}, "run_times": {"this_calculation": ["Our DFT code, r²SCAN+D3 relaxation in a fixed cell for the elastic constants, 9 runs (18 atoms, 1,296 k-points, spin-polarised): from 5.9 min (5 steps) to 40 min (9 steps) on 16 vCPUs, summing to 3.2 h."]}}